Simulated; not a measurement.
{"title": "A matched pair for the selective deposition of Ru: Ru(dmbd)(CO)₃, with SiMe₂(NMe₂)₂ as the inhibitor, on Ru(0001) and on Si₃N₄", "precursor": "Ru(dmbd)(CO)₃ [tricarbonyl(2,3-dimethylbutadiene)ruthenium]", "inhibitor": "SiMe₂(NMe₂)₂ [bis(dimethylamino)dimethylsilane]", "co-reactant": "H₂ [hydrogen]", "series": ["Selective deposition: each precursor, after SiMe₂(NMe₂)₂ [bis(dimethylamino)dimethylsilane], on two surfaces. The first is bare Ru(0001), and the second is amorphous Si₃N₄ with 4.3 NH₂ and 4.3 NH per nm²", "Selective deposition: Ru(dmbd)(CO)₃ [tricarbonyl(2,3-dimethylbutadiene)ruthenium], after each inhibitor, on two surfaces. The first is bare Ru(0001), and the second is amorphous Si₃N₄ with 4.3 NH₂ and 4.3 NH per nm²"], "method": "Plane-wave PAW DFT, on periodic slabs. Learned potentials quenched any glass and proposed the poses and paths, and r²SCAN+rVV10 refined the lowest, so it gives the structures, bond lengths and charges. The other functionals' energies are single points on those structures, with hybrids only where the slab has a gap. A lower pose or path may exist, and only a few sorts of first reaction were searched. On a layer those were up to three sorts at what is left of the surface, and one attack on the inhibitor.", "known_errors": "Such calculations failed our test of whether they predict a measured selectivity. A kinetic rule, which we fixed beforehand, turned their energies into a call of growth on one surface, on the other, or with no selectivity. It was right for 22 of 50 published cases (44%), where always saying “no selectivity” is right for 25. Of the 25 selective cases it got 6 and had 3 backwards, and it called 9 of the other 25 selective. Where all the functionals agreed it was right for 19 of 38. On 24 further cases it got 11, as does that same guess. This tests the slabs, the energies and that rule together, and says nothing of any one energy's accuracy. The simpler comparisons of rates that are given here weren't tested themselves, and neither they nor the methods' agreement should be read as a forecast of whether or where a film grows. Each surface is one small, ideal patch, which is taken to stay as it is. A rate is that of the most reactive site that was found, however scarce, so a face with few such sites can seem as reactive as one with many. Steps, grain boundaries, dirt, later reactions, the precursor's decomposition in the gas and the growth of nuclei are left out, so a ratio of first steps' rates isn't a film's selectivity. This method's transition states missed our check against measurements: r²SCAN+rVV10 put 18 of 19, mostly of small molecules on silicon and metals, lower against the gas than experiments do, and was off by 0.38 eV on average (76% of their mean size, or 3.7 decades in a rate at 250 °C), and rev-vdW-DF2 by 0.30 eV (59%). A second check judged r²SCAN+rVV10's mean errors by pass marks that we fixed beforehand. Its measurements are mostly of small molecules, and its desorptions mostly of weakly bound ones, near 200 K. The 55 free-energy barriers to desorption from metals were 22% off, mostly too high, which passes, but is no better than guessing one value for all (rev-vdW-DF2 was 30% off, mostly too low, and misses). Without Au and Ag r²SCAN+rVV10's error is 32%, which would miss. The 31 on bare oxides and graphite were 18% off, which passes (rev-vdW-DF2 was 29% off, and misses). The 20 prefactors of desorption were 1.5 decades off, mostly too high, which only just passes, but is no better than guessing one value for all. The 16 free-energy barriers to a first reaction on metals were 26% off, mostly too low, which misses (rev-vdW-DF2 was 26% off, mostly too low, and misses). The 14 free-energy barriers to a layer's decomposition on metals were 51% off, mostly too high, which misses, and is no better than guessing one value for all (rev-vdW-DF2 was 50% off, and misses). The worst was four times too high, in a perfect layer that left its fragments no free site, and 3 more layers gave no value. The 10 chances that a precursor reacts at a collision were 4.2 decades off, too high in 8, which misses, and is no better than guessing one value for all (rev-vdW-DF2 was 4.0 decades off, too high in 8, and misses). About half of those references are our estimates from the dose that saturates a face, whereas the calculation is for its best site. The 12 chances that H₂ or CH₄ reacts at a collision with a metal were 1.6 decades off, too high in 12, which passes (rev-vdW-DF2 was 1.0 decades off, too high in 10, and passes). The 43 full layers' densities were 27% off, which misses. On metals the outcome was right for 42 of 43 molecules that react on heating, and 18 of 27 that leave whole, which misses. Another 5 of its slowest cases hadn't ended. No rate was checked for a precursor of Mo, Ru or Hf, on a native oxide, or for any precursor on a layer. The Si₃N₄ slab isn't in its lowest form. The values here count from the slab as it was prepared, unless they say otherwise.", "definitions": "Energies are electronic ones, in eV, with no zero-point term. A binding energy, a top and a reaction energy count from the surface and the molecule apart, and are negative where they lie lower. A reaction's top is its highest saddle, or what stands in for one, and its products may lie higher still. Its barrier is that top above the whole molecule's bound state, as it's given. No barrier was searched between that state and the gas or a path's start, so the desorption barrier is taken as the binding's size. A reaction's values are those of the site where its path was followed, and its product may lie lower at another. A table of the fastest reaction's rates takes each method's own fastest at each temperature. But on a layer each reaction's way in from the gas was followed too, and gives the top where it's the harder step. A layer's loss counts from the intact layer, with any co-reactant apart. It's that of one of the better-held molecules, so a weaker one may go sooner, and the last ones later. A method that has no value for it is given r²SCAN+rVV10's in the fates. Those and the uptakes are a freshly dosed layer's, before any co-reactant. A star marks what is bound to the surface, and ·H a molecule or ligand that has taken up a hydrogen.", "rates": {"about": "Rates are by transition-state theory, from each named method's energies on r²SCAN+rVV10's structures, with a value for each temperature. The spread is the range of the methods' logarithms. rev-vdW-DF2 and optB88-vdW are close kin, so their agreement shows little. Gases are ideal, with their translation, rigid rotation, symmetry number and spin. Calculated vibrations are r²SCAN+rVV10's harmonic ones, of the whole molecule and of the surface's light atoms that it engages. A small imaginary one counts as real, and any under 50 cm⁻¹ is raised to that. Estimated vibrations come from a rule of ours, which turns a gas's rigid motions into soft vibrations and is fitted to calculated ones, so their prefactors are only typical ones. On 919 calculated states, most of them outside that fit, it misses the free energy's thermal part by 12% on average (about 13-fold in a rate at 280 °C), and by far more with bulky ligands, so it's shifted to match a like calculated state where there is one. For a bulky precursor that is bonded or reacting on an insulator's layer, that shift instead comes from fits of ours to how tightly its structure is held, made on about 4,000 calculated states. With each face left out in turn, they miss those states' thermal part by 5% on average (about threefold in a rate at 250 °C). They're less sure in the most crowded states, and at a top that is no saddle. On a conductor's layer the same fits are used, and are less sure, since they were made on insulators. They're corrected there by half of their mean miss on the clean face, for that precursor or else for others. Every site is taken to cover 0.2 nm², to match the calculated one, to ignore its neighbours and to trap each molecule that strikes it while it's empty. Desorption follows from that by detailed balance. “At once” marks a constant over kT/h, about 10¹³ s⁻¹, where this theory fails and no spread is given. A reaction's rate is how fast an unreacted site is converted for good, if that were its only reaction. A product can fall back until its by-product leaves, or until a further step uses it up, which is assumed to take a second. Only the time that a site spends unreacted is counted, so a rate can exceed that step's. A reaction with no barrier, whose product lies below the bound molecule, is taken straight from the gas, with no wait as that molecule, so its rate is an upper limit. A layer's group that leaves as a molecule counts as lost only once it's in the gas. An H atom that splits off an arriving molecule on a metal is assumed not to return. The rate includes the wait for a molecule, so it can't exceed the collisions, and methods that all reach that limit may still differ on the barrier. Tunnelling, other conformers and a weakly bound molecule's free gliding are left out, so the spread isn't the whole error. These are single steps on an ideal face, and not rates of growth.", "celsius": [150, 250, 350], "pressures_Pa": {"precursor": 10, "inhibitor": 100, "co-reactant": 100}}, "surfaces": {"Ru(0001)": {"is": "bare Ru(0001)", "work_function_eV": {"r²SCAN+rVV10": 5.15}}, "Si₃N₄": {"is": "amorphous Si₃N₄ with 4.3 NH₂ and 4.3 NH per nm²", "note": "This is one patch of 1.2 nm² of one glass, whose sites differ from each other and from other patches'. Its top has tetrahedra that share an edge, which may be unusually reactive.", "slab's_band_edges_from_the_vacuum_eV": {"r²SCAN+rVV10": {"highest_filled": -4.53, "lowest_empty": -0.76}, "HSE06-D3(BJ)": {"highest_filled": -5.15, "lowest_empty": -0.75}}}}, "precursor_on_the_clean_surfaces": {"Ru(0001)": {"cell": "1.01 nm², 64 atoms before the gas, 3×3 k-points and 540 eV", "whole_molecule": {"held_by": "9 bonds between its C and the face's Ru, 3 bonds between its O and the face's Ru and 3 bonds between its Ru and the face's Ru", "shortest_distances_Å": {"its C to the face's Ru": 2.13, "its O to the face's Ru": 2.13, "its Ru to the face's Ru": 2.76}, "its_most_stretched_bond": "C–O, by 9%", "bader_charge_of_the_bound_molecule_e": -1.48, "binding_energy_eV": {"r²SCAN+rVV10": -4.14, "rev-vdW-DF2": -3.49, "optB88-vdW": -3.22, "spread": "0.92 eV (22%)"}, "vibrations": "calculated", "desorption": {"log10_prefactor_per_second_at_250_C": 20.8, "log10_rate_constant_per_second": {"r²SCAN+rVV10": [-28.4, -19.0, -12.6], "rev-vdW-DF2": [-20.7, -12.7, -7.4], "optB88-vdW": [-17.4, -10.1, -5.1], "spread": [11.0, 8.9, 7.5]}}}, "fastest_reaction_by_r²SCAN+rVV10_at_250_C": {"equation": "Ru(dmbd)(CO)₃ → Ru(dmbd)(CO)₂* + CO*", "doubts": ["Some of these results are doubtful; see the notes after them."], "sort": "scission of its Ru–CO bond", "bader_charge_of_the_gas's_atoms_at_its_end_e": -1.04, "vibrations": "calculated", "notes_on_the_results": {"doubts": ["No barrier was found on the path to its product, so its rate is an upper limit.", "Its reaction energy is that of a lower form of the product, to which no way was calculated."]}}, "other_reactions": [{"equation": "Ru(dmbd)(CO)₃ → C₉H₉O₃Ru* + H*, by C–H scission", "doubts": ["Some of these results are doubtful; see the notes after them."], "notes_on_the_results": {"doubts": ["In its product's settled form a further bond (Ru–C) is 43% longer than in the gas, and so has all but parted.", "Its reaction energy is that of a lower form of the product, to which no way was calculated."]}}]}, "Si₃N₄": {"cell": "1.16 nm², 105 atoms before the gas, 1×1 k-points and 540 eV", "doubts": ["Some of these results are doubtful; see the notes after them."], "whole_molecule": {"held_by": "no bond or hydrogen bond, going by distances", "shortest_distances_Å": {"its C to the face's H": 2.4}, "bader_charge_of_the_bound_molecule_e": -0.02, "binding_energy_eV": {"r²SCAN+rVV10": -0.78, "rev-vdW-DF2": -0.67, "optB88-vdW": -0.92, "HSE06-D3(BJ)": -0.88, "ωB97M-V": -0.84, "spread": "0.25 eV (32%)"}, "vibrations": "calculated", "desorption": {"log10_prefactor_per_second_at_250_C": 17.9, "log10_rate_constant_per_second": {"r²SCAN+rVV10": [9.8, 11.4, 12.4], "rev-vdW-DF2": [11.2, 12.5, "at once"], "optB88-vdW": [8.2, 10.1, 11.3], "HSE06-D3(BJ)": [8.6, 10.4, 11.6], "ωB97M-V": [9.1, 10.8, 11.9], "spread": [3.0, 2.4, null]}}}, "fastest_reaction_by_r²SCAN+rVV10_at_250_C": {"equation": "Ru(dmbd)(CO)₃ → Ru(dmbd)(CO)₂* + CO", "sort": "loss of its CO to the gas", "lengths_at_its_top_Å": {"Ru–C, parting": 1.86, "Ru–N, forming": 2.95}, "barrier_eV": {"rev-vdW-DF2": 1.71, "optB88-vdW": 1.68, "HSE06-D3(BJ)": 1.92, "ωB97M-V": 2.08}, "reaction_energy_with_the_by_product_in_the_gas_eV": {"r²SCAN+rVV10": 0.2, "rev-vdW-DF2": 0.27, "optB88-vdW": 0.02, "HSE06-D3(BJ)": 0.03, "ωB97M-V": -0.07, "spread": "0.34 eV (170%)"}, "desorption_barrier_of_the_by_product_eV": {"r²SCAN+rVV10": 0.16, "rev-vdW-DF2": 0.13, "optB88-vdW": 0.21, "HSE06-D3(BJ)": 0.18, "ωB97M-V": 0.16, "spread": "0.08 eV (50%)"}, "vibrations": "calculated", "log10_prefactor_per_second_at_250_C": 13.6}, "other_reactions": [{"equation": "Ru(dmbd)(CO)₃ → RuC₉H₁₀O₃(NH₂)*, with what it took from the face in brackets"}, {"equation": "N–H* + Ru(dmbd)(CO)₃ → N–Ru(CO)₃(dmbd·H)*", "notes_on_the_results": {"doubts": ["At 250 °C its product mostly falls back.", "A path with a saddle 0.88 eV lower was passed over, for its poorer product or its other stages."]}}], "notes_on_the_results": {"doubts": ["D3's coefficients for Ru switch near these structures, by a step of about 0.09 eV for each such atom, so HSE06-D3(BJ)'s values are less sure."]}}}, "inhibitor_on_the_clean_surfaces": {"Ru(0001)": {"cell": "1.01 nm², 64 atoms before the gas, 3×3 k-points and 510 eV", "whole_molecule": {"held_by": "2 bonds between its N and the face's Ru", "shortest_distances_Å": {"its N to the face's Ru": 2.3}, "its_most_stretched_bond": "Si–N, by 4%", "bader_charge_of_the_bound_molecule_e": 0.05, "binding_energy_eV": {"r²SCAN+rVV10": -2.08, "rev-vdW-DF2": -1.63, "optB88-vdW": -1.66, "spread": "0.45 eV (22%)"}, "vibrations": "calculated", "desorption": {"log10_prefactor_per_second_at_250_C": 20.5, "log10_rate_constant_per_second": {"r²SCAN+rVV10": [-3.6, 1.0, 4.1], "rev-vdW-DF2": [1.7, 5.3, 7.8], "optB88-vdW": [1.4, 5.0, 7.5], "spread": [5.3, 4.3, 3.7]}}}, "fastest_reaction_by_r²SCAN+rVV10_at_250_C": {"equation": "SiMe₂(NMe₂)₂ → C₆H₁₇N₂Si* + H*, by C–H scission", "doubts": ["Some of these results are doubtful; see the notes after them."], "sort": "scission of one of its C–H bonds", "lengths_at_its_top_Å": {"C–H, parting": 1.42}, "bader_charge_of_the_gas's_atoms_at_its_end_e": -0.55, "barrier_eV": {"r²SCAN+rVV10": 0.23, "rev-vdW-DF2": 0.26, "optB88-vdW": 0.39, "spread": "0.16 eV (70%)"}, "top_eV": {"r²SCAN+rVV10": -1.84, "rev-vdW-DF2": -1.37, "optB88-vdW": -1.27, "spread": "0.57 eV (31%)"}, "reaction_energy_eV": {"r²SCAN+rVV10": -2.75, "rev-vdW-DF2": -2.23, "optB88-vdW": -2.15, "spread": "0.60 eV (22%)"}, "vibrations": "calculated", "log10_prefactor_per_second_at_250_C": 12.3, "notes_on_the_results": {"doubts": ["Its reaction energy is that of a lower form of the product, to which no way was calculated."]}}, "log10_rate_of_the_fastest_reaction_per_site_per_second": {"r²SCAN+rVV10": [5.3, 5.3, 5.2], "rev-vdW-DF2": [5.3, 5.3, 5.2], "optB88-vdW": [5.3, 5.3, 5.2], "spread": [0.0, 0.0, 0.0]}, "other_reactions": [{"equation": "SiMe₂(NMe₂)₂ → SiMe₂(NMe₂)* + NMe₂*", "r²SCAN+rVV10": {"reaction_energy_eV": -2.41}, "notes_on_the_results": {"doubts": ["At 250 °C its product mostly falls back."]}}]}, "Si₃N₄": {"cell": "1.16 nm², 105 atoms before the gas, 1×1 k-points and 510 eV", "whole_molecule": {"held_by": "1 hydrogen bond between its N and the face's H", "shortest_distances_Å": {"its N to the face's H": 2.31}, "bader_charge_of_the_bound_molecule_e": 0.0, "binding_energy_eV": {"r²SCAN+rVV10": -0.75, "rev-vdW-DF2": -0.66, "optB88-vdW": -0.92, "HSE06-D3(BJ)": -0.81, "ωB97M-V": -0.87, "spread": "0.26 eV (35%)"}, "vibrations": "calculated", "desorption": {"log10_prefactor_per_second_at_250_C": 18.2, "log10_rate_constant_per_second": {"r²SCAN+rVV10": [10.6, 12.0, 13.0], "rev-vdW-DF2": [11.7, "at once"], "optB88-vdW": [8.6, 10.4, 11.7], "HSE06-D3(BJ)": [9.9, 11.5, 12.5], "ωB97M-V": [9.2, 11.0, 12.1]}}}, "fastest_reaction_by_r²SCAN+rVV10_at_250_C": {"equation": "N–H* + SiMe₂(NMe₂)₂ → N–SiMe₂(NMe₂)* + HNMe₂", "sort": "exchange of its NMe₂ with the face's N–H", "lengths_at_its_top_Å": {"N–H, parting": 1.69, "H–N, forming": 1.07, "Si–N, forming": 2.45}, "barrier_eV": {"r²SCAN+rVV10": 1.43, "rev-vdW-DF2": 1.38, "optB88-vdW": 1.43, "HSE06-D3(BJ)": 1.43, "ωB97M-V": 1.49, "spread": "0.11 eV (8%)"}, "top_eV": {"r²SCAN+rVV10": 0.68, "rev-vdW-DF2": 0.72, "optB88-vdW": 0.5, "HSE06-D3(BJ)": 0.61, "ωB97M-V": 0.62, "spread": "0.22 eV (32%)"}, "reaction_energy_with_the_by_product_in_the_gas_eV": {"r²SCAN+rVV10": -0.47, "rev-vdW-DF2": -0.41, "optB88-vdW": -0.56, "HSE06-D3(BJ)": -0.62, "ωB97M-V": -0.55, "spread": "0.21 eV (45%)"}, "desorption_barrier_of_the_by_product_eV": {"r²SCAN+rVV10": 0.43, "rev-vdW-DF2": 0.41, "optB88-vdW": 0.52, "HSE06-D3(BJ)": 0.48, "ωB97M-V": 0.45, "spread": "0.11 eV (26%)"}, "vibrations": "calculated", "log10_prefactor_per_second_at_250_C": 11.3}, "log10_rate_of_the_fastest_reaction_per_site_per_second": {"r²SCAN+rVV10": [-10.9, -9.2, -8.0], "rev-vdW-DF2": [-11.4, -9.6, -8.3], "optB88-vdW": [-7.5, -6.6], "HSE06-D3(BJ)": [-10.1, -8.6, -7.5], "ωB97M-V": [-10.3, -8.7, -7.6]}}}, "inhibitor_layers": {"Ru(0001)": {"form": "a layer of SiC₆H₁₇N₂ from SiMe₂(NMe₂)₂, held by C–Ru and N–Ru bonds (SiMe₂(NMe₂)₂ → SiC₆H₁₇N₂* + ½ H₂)", "molecules_in_the_cell": 3, "molecules_per_nm2": 1.9, "height_Å": 5.5, "bonds_to_the_face": {"C–Ru": {"for_each_molecule": 1.7, "mean_Å": 2.22}, "N–Ru": {"for_each_molecule": 1.3, "mean_Å": 2.29}}, "share_of_the_face_hidden_from_above": 0.93, "widest_opening_from_above_Å": 1.3, "widest_opening_with_one_missing_Å": 5.4, "energy_of_adding_the_first_eV": {"r²SCAN+rVV10": -2.2, "rev-vdW-DF2": -1.79, "optB88-vdW": -1.77, "spread": "0.43 eV (20%)"}, "loss_by_heat": {"equation": "C₆H₁₇N₂Si* → CH₂* + C₅H₁₅N₂Si*", "doubts": ["Only the scission of one of each molecule's Si–C bonds was searched. Its other bonds may part far sooner.", "Some of these results are doubtful; see the notes after them."], "top_eV": {"r²SCAN+rVV10": 0.22, "rev-vdW-DF2": 0.22, "optB88-vdW": 0.38, "spread": "0.16 eV (73%)"}, "reaction_energy_eV": {"r²SCAN+rVV10": -0.59, "rev-vdW-DF2": -0.53, "optB88-vdW": -0.32, "spread": "0.27 eV (46%)"}, "vibrations": "calculated and estimated", "log10_rate_of_crossing_its_top_per_molecule_per_second": {"r²SCAN+rVV10": [10.8, 11.1, 11.4], "rev-vdW-DF2": [10.8, 11.2, 11.4], "optB88-vdW": [8.9, 9.6, 10.1], "spread": [1.9, 1.6, 1.3]}, "notes_on_the_results": {"doubts": ["By r²SCAN+rVV10 at 250 °C its product mostly falls back, so its rate of crossing is an upper limit on its decomposing by this path.", "In C₆H₁₇N₂Si* → CH₂* + C₅H₁₅N₂Si* nothing was followed to the gas. Its products were reached by no joined path, and may still lie far above their lowest places. So the molecule may decompose nearly as fast as it crosses that top.", "Its reaction energy is that of a lower form of the product, to which no way was calculated."]}}, "loss_by_H₂": {"equation": "C₆H₁₇N₂Si* + H₂ → SiMe₂(NMe₂)₂ + H*", "doubts": ["Some of these results are doubtful; see the notes after them."], "top_eV": {"r²SCAN+rVV10": 0.23, "rev-vdW-DF2": 0.31, "optB88-vdW": 0.35, "spread": "0.12 eV (52%)"}, "reaction_energy_with_the_by_product_in_the_gas_eV": {"r²SCAN+rVV10": 0.63, "rev-vdW-DF2": 0.38, "optB88-vdW": 0.56, "spread": "0.25 eV (40%)"}, "vibrations": "calculated", "log10_rate_per_molecule_per_second": {"r²SCAN+rVV10": [0.7, 1.6, 2.1], "rev-vdW-DF2": [0.1, 0.9, 1.4], "optB88-vdW": [-0.5, 0.5, 1.1], "spread": [1.2, 1.1, 1.0]}, "notes_on_the_results": {"doubts": ["The layer is crowded, in that its weakest molecule gains 1.4 eV less than a lone one in r²SCAN+rVV10. Any one molecule's loss can relieve that, so a fast loss may only thin the layer."]}}}, "Si₃N₄": {"no_layer": "No layer was built, since by r²SCAN+rVV10 the whole molecule leaves within a second even at 100 °C, and no reaction that was found would leave a lasting product within an hour at 1 kPa and up to 400 °C."}}, "precursor_on_a_full_layer": {"Ru(0001)": {"note": "These take the layer as given, though r²SCAN+rVV10 doesn't show it to stay at 150 or 250 or 350 °C.", "cell": "1.57 nm², with 178 atoms in the slab and its layer, 2×2 k-points and a cutoff of 540 eV", "whole_molecule": {"held_by": "no bond or hydrogen bond, going by distances", "shortest_distances_Å": {"its O to an inhibitor's H": 2.51}, "height_of_its_Ru_above_the_undisturbed_layer's_highest_heavy_atom_Å": 1.5, "bader_charge_of_the_bound_molecule_e": -0.03, "binding_energy_eV": {"r²SCAN+rVV10": -0.55, "rev-vdW-DF2": -0.44, "optB88-vdW": -0.69, "spread": "0.25 eV (45%)"}, "vibrations": "estimated", "desorption": {"log10_rate_constant_per_second": {"r²SCAN+rVV10": ["at once", "at once", "at once"], "rev-vdW-DF2": ["at once", "at once", "at once"], "optB88-vdW": [11.5, "at once"]}}}, "fastest_reaction_by_r²SCAN+rVV10_at_250_C": {"equation": "Ru(dmbd)(CO)₃ → C₉H₉O₃Ru* + H*, by C–H scission", "doubts": ["Some of these results are doubtful; see the notes after them."], "sort": "scission of one of its C–H bonds", "lengths_at_its_top_Å": {"C–H, parting": 1.62}, "barrier_eV": {"r²SCAN+rVV10": 1.28, "rev-vdW-DF2": 1.41, "optB88-vdW": 1.43, "spread": "0.15 eV (12%)"}, "top_eV": {"r²SCAN+rVV10": 0.73, "rev-vdW-DF2": 0.97, "optB88-vdW": 0.74, "spread": "0.24 eV (33%)"}, "reaction_energy_eV": {"r²SCAN+rVV10": -0.25, "rev-vdW-DF2": 0.2, "optB88-vdW": 0.05, "spread": "0.45 eV (180%)"}, "vibrations": "estimated", "log10_prefactor_per_second_at_250_C": 11.9, "notes_on_the_results": {"doubts": ["By r²SCAN+rVV10 at 250 °C its H could return within a second, so its rate holds only if that H is carried off.", "Its saddle wasn't followed down to the reactants and the products.", "The search moved inhibitors by up to 4.0 Å across the face, and the energies include that. No barrier to those moves was calculated, so the layer may block more than this shows."]}}, "log10_rate_of_the_fastest_reaction_per_site_per_second": {"r²SCAN+rVV10": [-10.4, -9.0, -7.9], "rev-vdW-DF2": [-13.3, -11.3, -9.9], "optB88-vdW": [-9.0, -8.0]}, "other_reactions": [{"equation": "[C₆H₁₇N₂Si]* + Ru(dmbd)(CO)₃ → [C₆H₁₇N₂Si]Ru(dmbd)(CO)₂* + CO, where the inhibitor's group is in square brackets", "doubts": ["Some of these results are doubtful; see the notes after them."], "r²SCAN+rVV10": {"top_eV": 1.05, "reaction_energy_with_the_by_product_in_the_gas_eV": 0.93}, "notes_on_the_results": {"doubts": ["Its saddle wasn't followed down to the reactants and the products."]}}]}}, "precursor_on_a_layer_with_one_molecule_missing": {"Ru(0001)": {"note": "These take the layer as given, though r²SCAN+rVV10 doesn't show it to stay at 150 or 250 or 350 °C.", "cell": "1.57 nm², with 152 atoms in the slab and its layer, 2×2 k-points and a cutoff of 540 eV", "not_searched": ["No further reaction was searched, since in the learned potential the precursor reacts freely with the face itself."], "whole_molecule": {"held_by": "bonding of its C to the face's Ru, bonding of its Ru to the face's Ru and bonding of its O to the face's Ru", "shortest_distances_Å": {"its C to the face's Ru": 1.93}, "height_of_its_Ru_above_the_undisturbed_layer's_highest_heavy_atom_Å": -2.4, "bader_charge_of_the_bound_molecule_e": -1.7, "binding_energy_eV": {"r²SCAN+rVV10": -3.82, "rev-vdW-DF2": -3.16, "optB88-vdW": -3.07, "spread": "0.75 eV (20%)"}, "vibrations": "estimated", "desorption": {"log10_prefactor_per_second_at_250_C": 21.1, "log10_rate_constant_per_second": {"r²SCAN+rVV10": [-23.6, -15.1, -9.3], "rev-vdW-DF2": [-15.7, -8.6, -3.9], "optB88-vdW": [-7.8, -3.2]}}}, "fastest_reaction_by_r²SCAN+rVV10_at_250_C": {"equation": "Ru(dmbd)(CO)₃ → Ru(dmbd)(CO)₂* + CO*", "doubts": ["Some of these results are doubtful; see the notes after them."], "sort": "scission of its Ru–CO bond", "lengths_at_its_top_Å": {"Ru–C, parting": 2.75}, "barrier_eV": {"r²SCAN+rVV10": 0.21, "rev-vdW-DF2": 0.2, "optB88-vdW": 0.18, "spread": "0.03 eV (14%)"}, "top_eV": {"r²SCAN+rVV10": -3.61, "rev-vdW-DF2": -2.95, "optB88-vdW": -2.89, "spread": "0.72 eV (20%)"}, "reaction_energy_eV": {"r²SCAN+rVV10": -3.82, "rev-vdW-DF2": -3.2, "optB88-vdW": -3.17, "spread": "0.65 eV (17%)"}, "vibrations": "estimated", "notes_on_the_results": {"doubts": ["By r²SCAN+rVV10 at 250 °C its product mostly falls back, so its rate rests on the assumed further step, and would be higher if that is quicker, as when its parts move apart on the metal or one of them desorbs."]}}, "log10_rate_of_the_fastest_reaction_per_site_per_second": {"r²SCAN+rVV10": [0.2, 0.2, 0.2], "rev-vdW-DF2": [0.7, 0.6, 0.6], "optB88-vdW": [1.4, 1.2, 1.0], "spread": [1.2, 1.0, 0.8]}}}, "comparison": {"about": "These are calculated steps on ideal slabs, and no forecast of whether or where a film grows, even where the methods agree. A rule that we built on such steps called 22 of 50 published cases of selective deposition rightly (44%), where always saying “no selectivity” gets 25. What follows comes from the same states as the rates above. The precursor's uptake is how often an empty site gains it for at least a second. Where the bound molecule stays that long, every collision is assumed to count, less any that a calculated saddle before that state turns back. Otherwise it's the collisions times the chance of its likeliest reaction that leaves its central atom there. It has a range where a product can fall back or carry that atom off, or where the whole molecule, if it ignored its neighbours, would fill most sites but leaves within a second, as the further step that uses that state up takes a second or no time. Where r²SCAN+rVV10 has a by-product leave within that second, its calculated exit is the further step, and gives no range. By our own criterion the inhibitor stays where a lone molecule takes the layer's form within 100 s at 100 Pa, and then can't return to the gas within a second. A form that loses an H to a metal, or an acidic one to a bare metallic nitride's N or a metal's adsorbed O (whose hop to the metal is assumed), stays instead unless it's over 0.2 eV uphill in free energy, with that H adsorbed or gone as H₂ at 0.1 Pa, and always where we lack the H's energy. The layer is then taken to be complete, unless heat removes one of its molecules, or takes one over the top of a scission on a metal (other than a β hydrogen's), within a second, which may only thin it, and the precursor then has no rate. Nor has it where a form that wouldn't last crosses such a top, or loses one of two fragments other than H, sooner than it returns to the gas. Otherwise, where no form stays the surface is taken to be clean, though a few molecules may still break there, and where only another form does, whose layer wasn't calculated, the precursor has no rate. A layer is full by our own cut-off on what a further molecule gains, and a missing molecule's site is as it was before the inhibitor came. Further bonds, cross-links and reactions of a molecule's leftover ligands are left out, and only a few sorts of loss were searched. A form that has given off a by-product is assumed not to return, though on a hydroxylated oxide it might, by taking a neighbouring OH's proton.", "the_inhibitor's_fate": {"Ru(0001)": {"note": "These leave out a possible way of decomposing, which wasn't searched.", "r²SCAN+rVV10": ["thins or decomposes", "thins or decomposes", "thins or decomposes"], "rev-vdW-DF2": ["thins or decomposes", "thins or decomposes", "thins or decomposes"], "optB88-vdW": ["thins or decomposes", "thins or decomposes", "thins or decomposes"]}, "Si₃N₄": {"r²SCAN+rVV10": ["reacts too slowly to stay", "reacts too slowly to stay", "reacts too slowly to stay"], "rev-vdW-DF2": ["reacts too slowly to stay", "reacts too slowly to stay", "reacts too slowly to stay"], "optB88-vdW": ["reacts too slowly to stay", "reacts too slowly to stay", "reacts too slowly to stay"], "HSE06-D3(BJ)": ["reacts too slowly to stay", "reacts too slowly to stay", "reacts too slowly to stay"], "ωB97M-V": ["reacts too slowly to stay", "reacts too slowly to stay", "reacts too slowly to stay"]}}, "log10_of_the_precursor's_uptake_on_Ru(0001)_over_that_on_Si₃N₄": {"without the inhibitor": {"rev-vdW-DF2": [17.5, 15.0, 13.3], "optB88-vdW": [14.2, 12.3, 11.0]}}, "at_250_C": {"the inhibitor": "By r²SCAN+rVV10, on Ru(0001) the inhibitor thins or decomposes, and on Si₃N₄ it reacts too slowly to stay. On Ru(0001) heat breaks up a better-held molecule of the layer in very roughly 10^-11 s (C₆H₁₇N₂Si* → CH₂* + C₅H₁₅N₂Si*, -0.6 eV), though its fragments may rejoin. What that leaves can differ from the calculated gap. On Ru(0001) H₂ removes a better-held molecule of the layer in about 10^-2 s (C₆H₁₇N₂Si* + H₂ → SiMe₂(NMe₂)₂ + H*, +0.6 eV), which may only thin it, as it's crowded. What that leaves can differ from the calculated gap.", "without the inhibitor": "By r²SCAN+rVV10, on Ru(0001) the precursor binds by 4.1 eV and stays, and is assumed to be taken up at every collision, which is an upper limit, as any barrier on its way in is left out. On Si₃N₄ the precursor is taken up by reacting (Ru(dmbd)(CO)₃ → Ru(dmbd)(CO)₂* + CO), at under 10^-10 s⁻¹. Its calculated uptake is at least tenfold faster on Ru(0001) by all 3 methods."}}, "run_times": {"about": "Measured hours of all the calculations that this pair draws on, most of which other records share. A card is a GPU.", "programs": ["dft", "dft", "PET-MAD-S 1.6.0", "simple-dftd3 1.7"], "r²SCAN+rVV10": {"core_hours": 1542.08, "card_hours": 0.61}, "rev-vdW-DF2": {"core_hours": 257.29}, "optB88-vdW": {"core_hours": 237.05}, "HSE06-D3(BJ)": {"core_hours": 0.09, "card_hours": 0.1}, "ωB97M-V": {"core_hours": 0.23, "card_hours": 0.2}, "searches, and other runs": {"core_hours": 540.93, "card_hours": 0.21}}}